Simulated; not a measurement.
{"formula": "BiAuBr6", "space_group": "P-1", "property": "spin–orbit splittings at the band edges", "method": {"name": "r²SCAN with spin–orbit coupling", "program": "dft", "known_error": "In our tests on 11 semiconductors with no atom heavier than tellurium, r²SCAN's split-off energies were typically 5% under the measured ones (in Carrier and Wei, arXiv:cond-mat/0403409), while its gaps are usually too narrow, and its spin splittings have had only one test against measurement (Sakano et al., arXiv:1205.3005)."}, "notes": ["The bands, and so the gap, were made self-consistent with spin–orbit coupling, with no atom moved.", "The crystal has an inversion, which with time reversal keeps every level twofold, so no band's spins are split.", "Coordinates of k are in the reciprocal axes of the conventional cell.", "The remaining notes are on the crystal's structure and ground state.", "In our tests on compounds of Rh, Ir, Pd, Pt or Au with oxygen or a halogen, the gap in r²SCAN+rVV10 was typically 30 to 50% narrower than HSE06's, which may itself be too wide."], "values": {"r²SCAN_gap_without_the_coupling_eV": 1.37, "r²SCAN_gap_with_the_coupling_eV": 1.31, "valence_top_at": "near k = (0.08, 0, −0.5)", "conduction_bottom_at": "near k = (0.44, −0.54, 0.54)", "valence_spin_splitting_meV": 0, "valence_spin_splitting_coefficient_α_eV_Å": 0, "conduction_spin_splitting_meV": 0, "conduction_spin_splitting_coefficient_α_eV_Å": 0}, "structure": {"cell": {"a": 7.29, "b": 10.613, "c": 14.417, "alpha": 105.41, "beta": 94.13, "gamma": 110.01}, "sites": [["Bi", "2i", 0.0249, 0.6872, 0.1303], ["Bi", "2i", 0.406, 0.0768, 0.3797], ["Au", "1a", 0, 0, 0], ["Au", "1h", 0.5, 0.5, 0.5], ["Au", "2i", 0.3004, 0.6349, 0.766], ["Br", "2i", 0.0086, 0.9425, 0.2772], ["Br", "2i", 0.047, 0.4693, 0.2198], ["Br", "2i", 0.2168, 0.2857, 0.4893], ["Br", "2i", 0.242, 0.8965, 0.0309], ["Br", "2i", 0.2427, 0.9535, 0.5176], ["Br", "2i", 0.2471, 0.8441, 0.7507], ["Br", "2i", 0.263, 0.1987, 0.9736], ["Br", "2i", 0.2697, 0.5637, 0.0209], ["Br", "2i", 0.2776, 0.6266, 0.4953], ["Br", "2i", 0.3474, 0.4197, 0.7741], ["Br", "2i", 0.3528, 0.2584, 0.2471], ["Br", "2i", 0.4087, 0.8157, 0.2599]], "relaxed_in": "r²SCAN+rVV10", "starting_structure": "a measured one from the Crystallography Open Database"}, "ground_state": {"method": "r²SCAN+rVV10", "program": "dft", "energy_above_hull_meV_per_atom": 0, "magnetic_order": "none"}, "notes_on_the_results": {"notes": ["Without the coupling, neither edge is a threefold level that lies clear of the other bands, so no split-off energy is given."]}, "run_times": {"this_property": ["r²SCAN single point, 2 runs (32 atoms): 8 s (12 k-points) and 27 s (60 k-points) on 16 vCPUs (AMD EPYC).", "r²SCAN single point with band energies, 3 runs (32 atoms, 12 k-points): from 31 s (bands at 45 k-points) to 70 s (bands at 84 k-points) on 16 vCPUs (AMD EPYC), summing to 2.3 min.", "r²SCAN+SOC single point with band energies (32 atoms, 12 k-points, with a search for the band edges over many further k-points): 49 s on 16 vCPUs (AMD EPYC).", "Together these used 59 vCPU-minutes."]}}